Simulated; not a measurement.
{"formula": "Fe2ScOsO8", "space_group": "Cmmm", "property": "band gap", "method": {"name": "HSE06, without phonons or spin–orbit coupling", "program": "dft", "known_error": "In our tests on 44 magnetic insulators of 3d metals, HSE06 missed the measured gap, mostly an edge of absorption, by 0.7 eV on average, and was usually too wide."}, "notes": ["Whether the gap is direct is judged in the zone of the magnetic cell, which is twice as large as the crystal's primitive cell and folds its bands.", "Spin–orbit coupling, which is left out, may change this gap.", "An atomic sphere holds only a third to three quarters of a 4d or 5d ion's spin.", "The remaining notes are on the crystal's structure and ground state.", "The magnetic orders were compared without spin–orbit coupling, which is strong on Os, and can change which is lowest.", "r²SCAN+U can choose the wrong magnetic order, or give one to a crystal that really has none."], "caution": "Some of these results are doubtful; see the notes after them.", "structure": {"cell": {"a": 6.52, "b": 6.558, "c": 6.152}, "sites": [["Fe", "4k", 0, 0, 0.2391], ["Sc", "2b", 0.5, 0, 0], ["Os", "2c", 0.5, 0, 0.5], ["O", "4g", 0.1908, 0, 0], ["O", "4h", 0.2154, 0, 0.5], ["O", "8n", 0, 0.3029, 0.2745]], "relaxed_in": "r²SCAN+U (U = 2.5 eV on Fe)", "starting_structure": "a calculated one, made by putting other elements into a structure from the Materials Project or the Crystallography Open Database and relaxing it with the learned potential PET-OMat"}, "values": {"band_gap_eV": 1.41, "gap_type": "indirect, but nearly direct", "least_direct_gap_eV": 1.42, "band_gap_with_spin_orbit_eV": null, "sizes_of_the_largest_moments_within_atomic_spheres_μB": {"Fe": 3.92, "Os": 0.42}}, "ground_state": {"method": "r²SCAN+U", "program": "dft", "energy_above_hull_meV_per_atom": 63, "band_gap_eV": 0.38, "band_gap_with_spin_orbit_eV": 0.35, "magnetic_order": "antiferromagnetic"}, "notes_on_the_results": {"notes": ["HSE06 can hold up moments and open a false gap in a compound of a 4d or 5d metal that is really a metal, as many ruthenates and molybdates are.", "HSE06 with spin–orbit coupling isn't set up here for magnets. The change that the coupling makes in r²SCAN+U would leave a gap of 1.38 eV, but what it does to this partly filled shell there needn't hold in HSE06."]}, "run_times": {"this_property": ["HSE06 single point with band energies (24 atoms, 32 k-points, bands at 5 k-points, spin-polarised): 49 s on 16 vCPUs (AMD EPYC)."]}}